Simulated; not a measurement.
{"formula": "La2PS", "space_group": "P4/mmm", "property": "surface energy and work function", "of": {"face": "(0 0 1)", "terminations": ["LaS, with LaP at 2.97 Å beneath it as cut", "LaP, with LaS at 2.97 Å beneath it as cut"]}, "method": {"name": "r²SCAN+rVV10 on a slab", "program": "dft", "known_error": "In our r²SCAN tests, work functions were 0.2 eV too low on average and up to 0.7 (37 faces of 16 crystals), and five elements' mean surface energies within 21% of measurement; compounds' are untested."}, "notes": ["The surface stress is rough: in our test on one face of a metal, it went from 0.8 to 1.9 N/m with the mesh and the thickness.", "The cut breaks 5.6 La–P (2.97 Å) and 5.6 La–S (2.97 Å) bonds per nm², for the two new faces together.", "The slab's two sides differ, so its energy and stress are their means, and any pair of numbers is in the order of the terminations.", "The slab is bare and stoichiometric. A learned potential (PET-OMat) chose its cut and starting positions, from which r²SCAN+rVV10 relaxed it, with its middle held. A reconstruction may have been missed, and no other thickness was tried."], "values": {"mean_surface_energy_J_per_m2": 0.86, "work_function_eV": [2.14, 2.87], "mean_tensile_surface_stress_averaged_over_directions_N_per_m": 1.2, "outer_atoms_move_out_from_slab_middle_A": [{"La": -0.17, "S": 0.07}, {"La": -0.05, "P": -0.01}]}, "structure": {"cell": {"a": 4.214, "c": 5.945}, "sites": [["La", "1a", 0, 0, 0], ["La", "1d", 0.5, 0.5, 0.5], ["P", "1b", 0, 0, 0.5], ["S", "1c", 0.5, 0.5, 0]], "relaxed_in": "r²SCAN+rVV10", "starting_structure": "a calculated one from the Alexandria database", "slab": {"atoms": 12, "thickness_A": 17.8, "surface_cell": {"a": 4.21, "b": 4.21, "gamma": 90.0}}}, "ground_state": {"method": "r²SCAN+rVV10", "program": "dft", "energy_above_hull_meV_per_atom": 1, "magnetic_order": "none"}, "run_times": {"this_property": ["The learned potential PET-OMat, first guess at the structure, which DFT may not use (4 atoms): 8 s on 4 vCPUs (AMD EPYC).", "The learned potential PET-OMat, screening and relaxations of candidate slabs, 3 runs (at most 112 atoms): from 29 s (1 face) to 94 s (13 faces) on 16 vCPUs (AMD EPYC), summing to 2.6 min.", "r²SCAN+rVV10 relaxation in a fixed cell, 4 runs (cell with vacuum, 5 steps): from 11 s (12 atoms, 81 k-points) to 41 s (32 atoms, 35 k-points) on 16 vCPUs, summing to 1.8 min.", "r²SCAN+rVV10 single point, 5 runs: from 9 s (8 atoms, 1,120 k-points) to 66 s (32 atoms, 70 k-points, cell with vacuum) on 16 vCPUs, summing to 2.3 min.", "r²SCAN+rVV10 single point, 2 runs (4 atoms): 15 s (1,859 k-points) and 1.7 min (2,200 k-points) on 4 vCPUs (Intel Xeon).", "Together these used 1.9 vCPU-hours.", "These runs were for 4 cuts of its faces together."]}}